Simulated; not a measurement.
{"formula": "Sr3BiO6", "space_group": "R-3", "property": "plasma frequency and Fermi velocity", "method": {"name": "r²SCAN", "program": "The DFT code and BoltzTraP2 26.3.1", "known_error": "In our tests on 28 metals, its plasma frequencies missed the measured ones by 13% in the median and were mostly too high, most of all in the magnets Fe and FeSn, at 1.7 and 2.6 times the measured."}, "notes": ["BoltzTraP2 interpolated the bands from 342 irreducible k-points. The sums over the Fermi surface are at 300 K, without spin–orbit coupling. The plasma frequency is Drude's, unscreened. All electrons are taken to have one mean free path λ, which isn't calculated. Correlations that make electrons heavier are left out.", "These are the figures of the magnetic order that is given, and can change much with that order.", "The remaining notes are on the crystal's structure and ground state.", "Without a U, r²SCAN can turn an insulating oxide or halide with moments into a metal.", "r²SCAN can give a metal moments that are too large, or that the real one lacks, and can choose the wrong order."], "structure": {"cell": {"a": 10.123, "c": 11.816}, "sites": [["Sr", "18f", 0.0376, 0.2681, 0.2083], ["Bi", "3a", 0, 0, 0], ["Bi", "3b", 0, 0, 0.5], ["O", "18f", 0.0258, 0.1767, 0.8915], ["O", "18f", 0.0284, 0.191, 0.4066]], "relaxed_in": "r²SCAN", "starting_structure": "a calculated one from the Alexandria database"}, "values": {"plasma_frequency_eV": 0.99, "rms_fermi_velocity_1e5_m_per_s": 0.93, "resistivity_times_mean_free_path_1e-16_ohm_m2": 49.3, "lowest_plasma_frequency_eV": 0.89, "highest_plasma_frequency_eV": 1.03, "resistivity_times_mean_free_path_along_best_axis_1e-16_ohm_m2": 45.8, "resistivity_times_mean_free_path_along_worst_axis_1e-16_ohm_m2": 58.2, "spin_polarisation_of_current_percent": -100}, "ground_state": {"method": "r²SCAN", "program": "dft", "energy_above_hull_meV_per_atom": 91, "magnetic_order": "ferromagnetic"}, "notes_on_the_results": {"notes": ["The plasma frequency is 1.03 eV in the ab plane and 0.89 along c, with a root mean square of 0.99.", "The resistivity times λ is 45.8 × 10⁻¹⁶ Ω m² in the ab plane and 58.2 along c, with a harmonic mean of 49.3.", "The mean plasma frequency is 0.00 eV for the majority spin and 0.99 eV for the minority spin, which add in squares. In these sums the two spins have 0.00 and 0.75 states per eV and atom. With one relaxation time, the current's spin polarisation is 100%, in favour of the minority spin."]}, "run_times": {"this_property": ["r²SCAN single point with band energies, 5 runs (20 atoms, 250 k-points, spin-polarised): from 26 s (bands at 46 k-points) to 54 s (bands at 320 k-points) on 16 vCPUs (AMD EPYC), summing to 3.5 min.", "BoltzTraP2, band interpolation and Boltzmann transport, 3 runs (20 atoms, 15 bands): from 3 s (46 irreducible k-points) to 4 s (342 irreducible k-points) on 4 vCPUs, summing to 10 s.", "Together these used 57 vCPU-minutes."]}}